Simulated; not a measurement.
{"formula": "Fr2LiMoI6", "space_group": "Fm-3m", "property": "altermagnetism and spin splitting", "method": {"name": "r²SCAN+U+rVV10 (U = 2.7 eV on Mo)", "program": "dft", "known_error": "Its classing of a given order agreed with a second analysis for all 137 antiferromagnets in our tests, so it is as sure as the calculated order and structure."}, "notes": ["The values leave out spin–orbit coupling.", "The remaining notes are on the crystal's structure and ground state.", "Nearly all the compounds of Fr from which the hull is built are copies of like elements' compounds, so a missing competing phase is likelier than usual.", "r²SCAN+U+rVV10 can choose the wrong magnetic order, or give one to a crystal that really has none."], "caution": "The crystal's structure or ground state is in some doubt; see the notes after the results.", "structure": {"cell": {"a": 11.637}, "sites": [["Fr", "8c", 0.25, 0.25, 0.25], ["Li", "4a", 0, 0, 0], ["Mo", "4b", 0.5, 0.5, 0.5], ["I", "24e", 0.256, 0, 0]], "relaxed_in": "r²SCAN+U+rVV10 (U = 2.7 eV on Mo)", "starting_structure": "a guess, made by putting other elements into another crystal's structure, with its cell estimated from like compounds, by learned potentials and a fit to DFT's volumes"}, "values": {"is_altermagnet": false, "largest_spin_moment_within_a_sphere_μB": 2.55}, "ground_state": {"method": "r²SCAN+U+rVV10", "program": "dft", "energy_above_hull_meV_per_atom": 22, "magnetic_order": "antiferromagnetic"}, "notes_on_the_results": {"notes": ["In the calculated order, spins are opposed in 2/3 of the Mo–Mo pairs at 8.23 Å and in none at 11.64 Å. The real crystal's pattern can be another.", "It isn't an altermagnet, since a translation takes one spin's atoms to the other's, which makes the two spins' bands the same at every k-point. None of the orders that were searched is one.", "The remaining notes are on the crystal's structure and ground state.", "The ground state's band edges weren't searched for again with spin–orbit coupling, so its gap with that may be too wide.", "The gap in r²SCAN+U+rVV10 may be too narrow, but a U on Mo or W can also open a gap in a crystal that is really a metal."]}}